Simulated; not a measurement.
{"formula": "CsRuH2Cl8", "space_group": "C2/m", "property": "orbital make-up of the electronic states", "method": {"name": "r²SCAN+rVV10, with Löwdin's projections of the states", "program": "our DFT code", "known_error": "In our tests on 61 crystals, our DFT code and VASP agreed within 0.05 eV on a centre and 1 point on a share nine times in ten, but another choice of orbitals often changes a share by 10 to 60% of itself, and typically moves a centre by 0.1 eV, or by 0.3 for an early metal's d and 0.7 for a metal's p."}, "notes": ["Our DFT code projects the states on free atoms' orbitals, made orthogonal by Löwdin's method, and our own script averages over energy, so counts and shares are approximate.", "A shell's centre is the mean energy of the middle 80% of its filled states, over all its element's atoms, and its marks are the means around their 10% and 90% points. Its count includes its share of the bonds, so a formally empty shell has one too.", "Energies are from the valence-band top, and states are counted down to −12 eV, or −17 for Cs 5p and Cl 3p. A shell may have gaps between its marks, so its centre is a mean and needn't be a level. Weight in a distant band can pull a mark far out, and the centre too.", "The shares of the highest filled and the lowest empty state are means over any states that are degenerate with them. Those within 0.3 eV can differ, since a flatter band nearby can outweigh that state.", "The rest of the states lies in shells that aren't named, such as most elements' outer s, or in no orbital, as between the atoms. Most metals' empty p shells aren't projected on, so their neighbours' counts and shares take in part of that weight.", "The empty d shell of Cs isn't projected on, so the other atoms' shares take in part of that weight.", "These states are calculated without spin–orbit coupling, which would split Cs 5p.", "The remaining notes are on the crystal's structure and ground state.", "Without a U, the gap in r²SCAN+rVV10 of a compound with moments on an open d shell can be several times too narrow.", "r²SCAN+rVV10 can choose the wrong magnetic order, or give one to a crystal that really has none."], "caution": "The crystal's structure or ground state is in some doubt; see the notes after the results.", "structure": {"cell": {"a": 10.468, "b": 6.725, "c": 9.126, "beta": 105.61}, "sites": [["Cs", "2a", 0, 0, 0], ["Ru", "2c", 0, 0, 0.5], ["H", "4i", 0.2882, 0, 0.7662], ["Cl", "4i", 0.2252, 0, 0.5224], ["Cl", "4i", 0.3274, 0, 0.9159], ["Cl", "8j", 0.0307, 0.2448, 0.6827]], "relaxed_in": "r²SCAN+rVV10", "starting_structure": "a calculated one from the Alexandria database"}, "values": {"filled_shells": {"Cs 5p": {"electrons_per_atom": 6.0, "centre_eV": -6.26, "lower_mark_eV": -6.3, "upper_mark_eV": -5.9}, "Ru 4d": {"electrons_per_atom": 6.0, "centre_eV": -3.69, "lower_mark_eV": -4.7, "upper_mark_eV": -0.7}, "H 1s": {"electrons_per_atom": 0.4, "centre_eV": -5.36, "lower_mark_eV": -5.5, "upper_mark_eV": -5.0}, "Cl 3p": {"electrons_per_atom": 5.3, "centre_eV": -1.85, "lower_mark_eV": -4.6, "upper_mark_eV": -0.4}}, "shares_within_0.3_eV_of_the_valence_band_top_percent": {"Cl 3p": 93, "Ru 4d": 6, "the rest": 1}, "shares_within_0.3_eV_of_the_conduction_band_bottom_percent": {"Ru 4d": 59, "Cl 3p": 39, "the rest": 2}, "shares_of_the_highest_filled_state_percent": {"Cl 3p": 83, "Ru 4d": 16, "the rest": 1}, "shares_of_the_lowest_empty_state_percent": {"Ru 4d": 62, "Cl 3p": 36, "the rest": 2}}, "ground_state": {"method": "r²SCAN+rVV10", "program": "our DFT code", "energy_above_hull_meV_per_atom": 17, "magnetic_order": "antiferromagnetic"}, "notes_on_the_results": {"notes": ["The highest energy at which Cs 5p holds most of the states is −6.22 eV, and the next band begins 0.65 eV above that.", "The remaining notes are on the crystal's structure and ground state.", "A non-collinear magnetic order, of which none was calculated, is likely to be lower.", "The ground state leaves out spin–orbit coupling, which is strong on Ru, and can change or remove the moments, and with them the order and any gap."]}, "run_times": {"this_property": ["Our DFT code, r²SCAN+rVV10 single point with density of states (24 atoms, 60 k-points, 378-point k-mesh for the density of states, spin-polarised): 5.7 min on 16 vCPUs (Intel Xeon)."]}}